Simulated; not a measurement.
{"formula": "Y3PtAl5", "space_group": "P-62m", "property": "electric field gradients and quadrupole couplings", "method": {"name": "r²SCAN", "program": "dft", "known_error": "These runs use's own PAW data, which differ from the ground state's."}, "notes": ["The gradients are for atoms at rest. Vzz is the tensor's principal value of largest size. A coupling is the size of eQVzz/h, for the isotope's tabulated quadrupole moment Q (Stone, IAEA, INDC(NDS)-0833, 2021). A site's number counts its element's sites in the structure's order.", "Spin–orbit coupling is left out, which can move the gradients at and beside Pt. In our tests it moved some heavy elements' by next to nothing, and Bi's in Bi₂Se₃ by over half.", "We haven't compared a gradient at Pt with measurement, so the known error doesn't cover it."], "caution": "Some of these results are doubtful; see the notes after them.", "structure": {"cell": {"a": 7.029, "c": 4.326}, "sites": [["Y", "3f", 0.4136, 0, 0], ["Pt", "1a", 0, 0, 0], ["Al", "2d", "1/3", "2/3", 0.5], ["Al", "3g", 0.7685, 0, 0.5]], "relaxed_in": "r²SCAN", "starting_structure": "a guess, made by putting other elements into another crystal's structure, and relaxing or resizing it with learned potentials"}, "values": {"sites": {"Y": {"Vzz_1e21_V_per_m2": -4.26, "asymmetry": 0.7}, "Pt": {"Vzz_1e21_V_per_m2": -4.37, "asymmetry": 0.0, "Vzz_axis": "along c"}, "Al1": {"Vzz_1e21_V_per_m2": -2.32, "asymmetry": 0.0, "isotope": "27Al", "quadrupole_coupling_size_MHz": 8.22, "highest_NQR_line_MHz": 2.47}, "Al2": {"Vzz_1e21_V_per_m2": -1.39, "asymmetry": 0.03, "isotope": "27Al", "quadrupole_coupling_size_MHz": 4.91, "highest_NQR_line_MHz": 1.47}}}, "ground_state": {"method": "r²SCAN", "program": "dft", "energy_above_hull_meV_per_atom": 0, "magnetic_order": "none"}, "notes_on_the_results": {"notes": ["By Löwdin's projections in the DFT code, Pt's d orbitals hold 8.96 electrons, and dxy + dx²−y² − (dxz + dyz)/2 − dz² is +0.10, with z along the axis of Vzz. These counts move charge from anions to cations, so they compare only between sites with like neighbours, and to about 0.03 electron. A positive imbalance makes Vzz more positive, but uneven p orbitals, which aren't counted, often outweigh it.", "The gradient at Pt is what is left of large parts that cancel.", "At Y, Al1 and Al2, a coarser mesh of k-points may change the gradient by up to a quarter, or by 0.04 × 10²¹ V/m² where it is small."]}, "run_times": {"this_property": ["r²SCAN single point with electric field gradients (9 atoms, 2,736 k-points): 95 s on 4 vCPUs (Intel Xeon).", "r²SCAN single point with electric field gradients on a coarser k-mesh as a check (9 atoms, 1,215 k-points): 36 s on 4 vCPUs (Intel Xeon).", "r²SCAN single point (9 atoms, 588 k-points): 20 s on 4 vCPUs (AMD EPYC).", "Together these used 10 vCPU-minutes."]}}